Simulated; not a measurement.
{"material": "amorphous La₂O₃", "defect": "Mn in place of La", "method": "These results are calculated by density functional theory, in the hybrid HSE06 unless a key names another functional. The film is modelled by 6 periodic cells, with no surface, which were chosen from 9 for a low energy and a wide gap. First the learned potential PET-MAD-S 1.6 quenched them from the melt at about 400 K/ps, with springs to keep hot anions from pairing. r²SCAN then aged each by keeping whichever of over 100 local disturbances lowered it, and r²SCAN+rVV10 relaxed it to zero stress. Plain r²SCAN then relaxed its atoms once more. Each site is a random La atom of a cell. The film only relaxes about the defect, and isn't melted or annealed with it, so an impurity that was there during growth may be bonded otherwise. Our plane-wave PAW DFT code relaxed each charge at fixed volume and spin, first in r²SCAN (500 eV) from distorted starts and from the neighbouring charges' structures, and then in HSE06 (450 eV) from the best of those, at Γ. Spin–orbit coupling and zero-point motion are left out. Charged cells have Kumagai and Oba's correction, and vertical levels that of Gake et al., both in our own code, with the film's dielectric constants from perturbation theory in r²SCAN, at Γ in one to three of its cells.", "known_error": "In our tests, mostly on vacancies, H and main-group guests in oxides and nitrides, a site's thermodynamic level in HSE06 moved by 0.05 eV in VASP at the same structures (root mean square), by 0.2 in a cell four times as large, and by 0.2 with 60% more starts, which moved a mean of six sites by 0.1. Most hardly moved, and a few by 1 eV or more. Those starts moved HSE06's vertical levels by 0.4 eV, and formation energies in both HSE06 and r²SCAN by 0.2, apart from two sites in Si₃N₄. Where we compared them, HSE06's gaps of such cells lay from about 1.5 eV under measured ones (SiO₂ and AlN) to about 1 over (Nb₂O₅), so whether a level near an edge is in a real film's gap isn't settled.", "check_against_measurements": "In HSE06, eleven vertical levels in amorphous oxides were 0.9 eV from measured absorption, photoemission and detrapping energies (root mean square), which misses our bar of 0.6, though an absorption also has the attraction that these leave out. The error in a change was 1.2 eV, against 2.1 for predicting none. HSE06's thermodynamic levels in two silicate glasses failed against redox potentials in melts: under 80% of pairs were in order, and changes were worse than predicting none. A melt compensates each charge and these cells don't, and the errors follow the defect's charge, by about 1 eV for each unit.", "definitions": "A level is the Fermi level at which two relaxed charges are equal in energy, whatever barrier lies between them. A vertical level keeps the atoms of its first charge, and has no attraction between electron and hole. Each method's edges are its own highest filled and lowest empty levels of the same cell with nothing added. They can be tail states, and they and the film's own traps can lie on the miscoordinated atoms that a fast quench leaves. U is the level at which a charge gains an electron less that at which it loses one. It is given only at sites where every carrier is on or beside the defect, and the spin on the Mn changes in both steps with no bond between anions made or broken, so its mean needn't be the difference of the mean levels. A carrier counts as spread if under about half of it lies in a sphere of 15 atoms' volume. So small a cell can't hold a shallow, hydrogen-like state. A state with no unpaired electron is spin-restricted. Each method has its own state of each charge, which is the lowest that it found, except that one with a spread carrier has to be 0.7 eV lower to count, and one with a carrier trapped elsewhere 0.5 eV. Charges that weren't tried can be lower, as the film itself can trap further carriers. A bond is any contact within 0.45 Å of the covalent radii's sum that no third atom bridges at over 80°. Formation energies have the Fermi level at the method's own valence edge, and exchange atoms with δ-Mn and double hcp La. They leave out what the glass itself gained, where undoing the defect shows a gain. If the Mn held all the change, its formal valence would be the charge plus 3. An atom's spin or share is that in its Voronoi cell.", "charges_tried": ["+2", "+1", "0", "−1"], "site": "4 of 6", "place_angstrom": [11.33, 1.46, 12.9], "bonds_of_the_La_that_was_there_in_r2scan": "O at 2.37, O at 2.39, O at 2.46, O at 2.53, O at 2.53, O at 2.62 Å", "the_host_cells_atoms_by_number_of_bonds_in_r2scan": {"La": {"5": 1, "6": 29, "7": 12}, "O": {"3": 2, "4": 48, "5": 13}}, "structure_before_relaxing_made_from_the_r2scan_host": {"lattice_angstrom": [[11.757, 0.444, 0.135], [0.454, 12.668, -0.64], [0.139, -0.635, 12.331]], "positions_angstrom": {"La1": [8.71, 5.43, 1.19], "La2": [9.55, 11.95, 7.87], "La3": [7.86, 2.36, 2.75], "La4": [1.95, 3.36, 6.98], "La5": [11.93, 8.4, 2.04], "La6": [4.25, 1.99, 0.21], "La7": [7.84, 1.66, 11.31], "La8": [10.74, 0.7, 5.07], "La9": [5.92, 7.7, 11.26], "La10": [7.96, 8.59, 8.49], "La11": [1.58, 0.22, 9.69], "La12": [5.89, 8.88, 5.01], "La13": [4.77, 3.44, 4.09], "La14": [8.48, 4.96, 9.33], "La15": [11.64, 6.86, 7.69], "La16": [9.58, 9.23, 5.08], "La17": [0.75, 4.05, 10.49], "La18": [1.77, 1.39, 3.23], "La19": [6.97, 2.6, 7.31], "La20": [8.02, 5.66, 5.15], "La21": [7.64, 12.29, 4.85], "La22": [10.27, 7.35, 11.23], "La23": [2.16, 4.77, 1.53], "La24": [5.25, -0.96, 9.1], "La25": [11.74, 10.65, 10.45], "La26": [5.3, 6.48, 2.18], "La27": [1.14, 10.42, 6.13], "La28": [3.4, 10.69, 11.77], "La29": [4.45, 4.34, 10.56], "La30": [5.99, 12.09, 1.92], "La31": [3.02, 10.23, 2.89], "La32": [3.41, 8.79, 8.27], "La33": [8.03, 10.83, 11.3], "La34": [2.44, 7.03, 4.78], "La35": [10.4, 11.67, 1.53], "La36": [8.1, 8.89, 1.88], "La37": [10.56, 2.59, 7.92], "La38": [-0.41, 4.47, 4.18], "La39": [3.42, 0.09, 6.18], "La40": [2.16, 7.85, -0.99], "La41": [5.42, 6.02, 7.64], "O42": [1.22, 5.28, 5.9], "O43": [2.26, 9.37, 10.19], "O44": [12.27, 3.6, 2.28], "O45": [11.42, 0.79, 2.72], "O46": [8.13, 8.54, 11.21], "O47": [9.83, 7.42, 1.35], "O48": [8.14, 11.16, 1.25], "O49": [3.04, 2.19, 5.17], "O50": [7.15, 7.37, 3.6], "O51": [9.23, 4.46, 3.45], "O52": [9.61, 6.99, 8.87], "O53": [2.68, 3.68, -0.59], "O54": [0.21, 11.49, 8.22], "O55": [11.57, 2.82, 5.55], "O56": [4.14, 5.89, 12.44], "O57": [7.67, 10.12, 3.98], "O58": [8.8, 4.18, 7.06], "O59": [11.78, 2.26, 10.63], "O60": [3.45, 11.12, 7.32], "O61": [9.78, 4.99, 11.3], "O62": [6.14, 4.03, 8.84], "O63": [3.19, -0.22, 2.12], "O64": [0.87, 6.11, 3.08], "O65": [4.05, 6.95, 9.64], "O66": [11.14, 9.86, 0.01], "O67": [1.39, 9.01, 4.0], "O68": [4.2, 7.62, 6.37], "O69": [7.09, 7.39, 6.56], "O70": [13.69, 14.31, 7.12], "O71": [5.5, 10.52, 0.1], "O72": [5.76, 9.51, 9.17], "O73": [6.49, 4.34, 2.66], "O74": [6.12, 1.35, 4.09], "O75": [7.22, -0.28, 10.12], "O76": [0.99, 5.61, 12.44], "O77": [6.4, 1.03, 0.96], "O78": [5.87, 2.76, 11.55], "O79": [8.88, 1.02, 6.71], "O80": [3.78, -0.25, 10.81], "O81": [12.29, 7.08, 9.96], "O82": [5.61, 0.5, 7.2], "O83": [6.84, 6.63, 9.42], "O84": [1.34, 8.31, 6.98], "O85": [6.98, 7.05, 0.62], "O86": [3.42, 2.74, 2.22], "O87": [8.81, 0.43, 3.86], "O88": [9.71, -0.54, 12.38], "O89": [10.12, 6.95, 5.48], "O90": [10.69, 11.2, 5.74], "O91": [6.01, 4.39, 5.95], "O92": [0.95, -0.69, 11.87], "O93": [3.63, 5.39, 3.43], "O94": [8.66, 2.35, 9.26], "O95": [4.29, 8.31, 3.43], "O96": [7.96, 10.53, 6.83], "O97": [9.0, 3.03, 0.78], "O98": [5.02, 11.23, 4.12], "O99": [2.27, 9.46, 0.83], "O100": [10.22, 9.7, 2.94], "O101": [9.67, 10.15, 9.38], "O102": [11.62, 4.51, 8.41], "O103": [2.73, 4.11, 9.02], "O104": [1.92, 11.98, 4.32], "Mn105": [11.33, 1.46, 12.9]}}, "gap_in_hse06_ev": 4.81, "gap_in_r2scan_ev": 3.78, "levels": [{"charges": "+2/+1", "above_valence_edge_in_hse06_ev": 1.34, "below_conduction_edge_in_hse06_ev": 3.47, "above_valence_edge_in_r2scan_ev": 0.87}, {"charges": "+1/0", "above_valence_edge_in_hse06_ev": 1.19, "below_conduction_edge_in_hse06_ev": 3.62, "above_valence_edge_in_r2scan_ev": 1.05}, {"charges": "0/−1", "above_valence_edge_in_hse06_ev": 2.59, "below_conduction_edge_in_hse06_ev": 2.22, "above_valence_edge_in_r2scan_ev": 2.22}, {"charges": "+2/0", "above_valence_edge_in_hse06_ev": 1.27, "below_conduction_edge_in_hse06_ev": 3.55, "above_valence_edge_in_r2scan_ev": 0.96}], "vertical_levels": [{"from_charge": "+2", "to_charge": "+1", "above_valence_edge_in_hse06_ev": 2.99, "below_conduction_edge_in_hse06_ev": 1.82}, {"from_charge": "+1", "to_charge": "+2", "above_valence_edge_in_hse06_ev": -0.05, "below_conduction_edge_in_hse06_ev": 4.86, "notes_on_hse06": ["Here it lies within the valence band."]}, {"from_charge": "+1", "to_charge": "0", "above_valence_edge_in_hse06_ev": 3.45, "below_conduction_edge_in_hse06_ev": 1.36}, {"from_charge": "0", "to_charge": "−1", "above_valence_edge_in_hse06_ev": 4.48, "below_conduction_edge_in_hse06_ev": 0.33}, {"from_charge": "−1", "to_charge": "0", "above_valence_edge_in_hse06_ev": 0.83, "below_conduction_edge_in_hse06_ev": 3.98}], "u_by_charge_in_hse06_ev": {"+1": -0.15, "0": 1.41}, "states_in_hse06": [{"charge": "+2", "unpaired_electrons": 2, "carriers": "on or beside the defect", "lowest_of_the_charges_tried_at_fermi_levels": "below 1.27 eV", "formation_energy_in_r2scan_ev": 2.77, "correction_included_in_hse06_ev": -0.05, "bonds_of_the_added_Mn": "O at 1.66, O at 1.68, O at 1.70, O at 1.72 Å", "atoms_with_most_spin": [{"atom": "Mn105", "spin": 1.81}], "other_minima": [{"uncorrected_energy_over_this_in_hse06_ev": 0.65, "unpaired_electrons": 4}], "unpaired_electrons_tried_in_either_method": [0, 2, 4], "starts": {"HSE06": 3, "r²SCAN": 17}, "largest_force_ev_per_angstrom": 0.023, "relaxed_positions_of_atoms_that_moved_over_0.15_angstrom": {"La3": [8.09, 2.57, 3.01], "La4": [1.84, 3.38, 7.16], "La6": [4.07, 1.89, 0.19], "La8": [10.75, 0.69, 5.3], "La9": [5.95, 7.55, 11.32], "La11": [1.51, -0.09, 9.63], "La17": [0.67, 3.71, 10.63], "La19": [6.87, 2.63, 7.46], "La25": [11.77, 10.18, 10.27], "La27": [1.14, 10.31, 6.01], "La28": [3.57, 10.53, 11.77], "La33": [7.77, 10.68, 11.18], "La37": [10.37, 2.82, 7.87], "La38": [-0.35, 4.58, 4.33], "La39": [3.51, 0.03, 6.05], "O42": [1.27, 5.29, 6.04], "O43": [2.4, 9.41, 10.15], "O44": [12.48, 3.8, 2.85], "O45": [11.43, 1.11, 1.86], "O46": [8.15, 8.42, 11.45], "O48": [8.19, 11.27, 1.11], "O49": [2.99, 2.15, 5.3], "O54": [0.22, 11.25, 8.2], "O55": [11.5, 2.83, 5.75], "O57": [7.63, 10.27, 3.84], "O58": [8.64, 4.27, 7.1], "O59": [11.66, 1.86, 11.58], "O60": [3.31, 11.3, 7.28], "O62": [6.0, 4.08, 8.9], "O70": [13.11, 14.79, 7.93], "O71": [5.5, 10.29, 0.26], "O72": [6.0, 9.71, 9.42], "O73": [6.56, 4.47, 3.04], "O76": [0.96, 5.53, 12.22], "O77": [6.09, 0.66, 0.58], "O78": [5.7, 2.6, 11.5], "O80": [3.64, -0.33, 10.77], "O81": [12.16, 7.81, 9.94], "O85": [7.04, 6.9, 0.65], "O87": [9.07, 0.5, 3.86], "O88": [9.96, -0.35, 12.16], "O89": [10.11, 7.09, 5.63], "O92": [0.81, -0.99, 11.84], "O94": [8.54, 2.49, 9.35], "O97": [8.57, 3.07, 0.94], "O102": [11.48, 4.7, 8.59], "O103": [2.53, 4.22, 9.2], "Mn105": [11.36, 0.54, 12.53]}}, {"charge": "+1", "unpaired_electrons": 3, "carriers": "on or beside the defect", "formation_energy_in_r2scan_ev": 3.64, "correction_included_in_hse06_ev": -0.1, "bonds_of_the_added_Mn": "O at 1.76, O at 1.77, O at 1.80, O at 1.82 Å", "atoms_with_most_spin": [{"atom": "Mn105", "spin": 2.77}], "other_minima": [{"uncorrected_energy_over_this_in_hse06_ev": 0.12, "unpaired_electrons": 3}], "unpaired_electrons_tried_in_either_method": [1, 3], "starts": {"HSE06": 3, "r²SCAN": 16}, "largest_force_ev_per_angstrom": 0.033, "relaxed_positions_of_atoms_that_moved_over_0.15_angstrom": {"La3": [8.1, 2.56, 2.99], "La4": [1.85, 3.35, 7.12], "La6": [4.11, 1.93, 0.17], "La8": [10.76, 0.67, 5.23], "La11": [1.47, -0.02, 9.62], "La17": [0.63, 3.7, 10.7], "La19": [6.87, 2.63, 7.44], "La25": [11.78, 10.23, 10.31], "La28": [3.52, 10.59, 11.77], "La33": [7.79, 10.7, 11.19], "La37": [10.38, 2.78, 7.81], "La38": [-0.36, 4.58, 4.28], "O43": [2.41, 9.37, 10.18], "O44": [12.46, 3.83, 2.77], "O45": [11.43, 0.97, 2.0], "O46": [8.14, 8.44, 11.39], "O48": [8.16, 11.26, 1.12], "O54": [0.24, 11.21, 8.22], "O55": [11.39, 2.84, 5.61], "O57": [7.63, 10.25, 3.87], "O58": [8.66, 4.27, 7.09], "O59": [11.73, 1.83, 11.25], "O62": [6.0, 4.07, 8.88], "O70": [13.16, 14.5, 7.44], "O71": [5.49, 10.35, 0.18], "O72": [5.94, 9.67, 9.33], "O73": [6.55, 4.46, 2.95], "O76": [0.95, 5.54, 12.23], "O77": [6.14, 0.72, 0.61], "O78": [5.75, 2.64, 11.5], "O80": [3.65, -0.3, 10.75], "O81": [12.16, 7.79, 9.94], "O87": [9.01, 0.48, 3.88], "O88": [9.95, -0.37, 12.24], "O89": [10.1, 7.09, 5.63], "O92": [0.85, -0.95, 11.83], "O94": [8.56, 2.48, 9.33], "O97": [8.66, 3.08, 0.92], "O102": [11.53, 4.6, 8.6], "O103": [2.54, 4.03, 9.19], "Mn105": [11.39, 0.62, 12.54]}}, {"charge": "0", "unpaired_electrons": 4, "carriers": "on or beside the defect", "lowest_of_the_charges_tried_at_fermi_levels": "above 1.27 eV and below 2.59 eV", "formation_energy_in_r2scan_ev": 4.69, "bonds_of_the_added_Mn": "O at 1.86, O at 1.90, O at 1.91, O at 1.97 Å", "atoms_with_most_spin": [{"atom": "Mn105", "spin": 3.76}], "other_minima": [{"uncorrected_energy_over_this_in_hse06_ev": 0.3, "unpaired_electrons": 4}], "unpaired_electrons_tried_in_either_method": [0, 2, 4], "starts": {"HSE06": 2, "r²SCAN": 14}, "largest_force_ev_per_angstrom": 0.031, "relaxed_positions_of_atoms_that_moved_over_0.15_angstrom": {"La11": [1.43, 0.07, 9.74], "La17": [0.69, 3.79, 10.63], "La24": [5.16, -0.87, 9.21], "La25": [11.73, 10.3, 10.33], "La28": [3.26, 10.74, 11.88], "La37": [10.47, 2.71, 7.82], "La39": [3.55, 0.05, 6.12], "O44": [12.44, 3.77, 2.74], "O45": [11.63, 0.44, 3.02], "O54": [0.19, 11.32, 8.25], "O56": [4.27, 6.01, 12.36], "O59": [11.66, 2.07, 11.01], "O60": [3.41, 11.27, 7.37], "O66": [10.98, 9.86, 0.05], "O70": [13.27, 14.55, 7.5], "O71": [5.39, 10.59, -0.03], "O72": [5.77, 9.58, 9.0], "O76": [0.99, 5.57, 12.29], "O80": [3.62, -0.21, 10.9], "O81": [12.14, 7.74, 9.97], "O89": [10.12, 7.02, 5.61], "O92": [0.53, -0.77, 11.9], "O96": [8.18, 10.43, 6.75], "O97": [9.31, 2.7, 0.64], "O102": [11.53, 4.6, 8.57], "O103": [2.58, 4.14, 9.14], "O104": [2.04, 11.92, 4.51], "Mn105": [10.86, 0.91, 12.23]}}, {"charge": "−1", "unpaired_electrons": 5, "carriers": "on or beside the defect", "lowest_of_the_charges_tried_at_fermi_levels": "above 2.59 eV", "formation_energy_in_r2scan_ev": 6.91, "correction_included_in_hse06_ev": 0.18, "bonds_of_the_added_Mn": "O at 2.10, O at 2.10, O at 2.11, O at 2.20 Å", "atoms_with_most_spin": [{"atom": "Mn105", "spin": 4.66}], "unpaired_electrons_tried_in_either_method": [1, 3, 5], "starts": {"HSE06": 1, "r²SCAN": 14}, "largest_force_ev_per_angstrom": 0.025, "relaxed_positions_of_atoms_that_moved_over_0.15_angstrom": {"La11": [1.51, 0.08, 9.7], "La17": [0.65, 3.85, 10.6], "La25": [11.74, 10.41, 10.35], "La28": [3.24, 10.72, 11.86], "La35": [10.44, 11.8, 1.42], "La37": [10.39, 2.69, 7.96], "O44": [12.42, 3.77, 2.77], "O45": [11.59, 0.5, 3.03], "O55": [11.57, 2.81, 5.82], "O59": [11.57, 2.11, 10.45], "O62": [5.94, 4.05, 8.79], "O70": [14.16, 14.3, 7.29], "O77": [6.31, 0.99, 0.83], "O81": [12.18, 7.61, 9.96], "O88": [9.59, -0.58, 12.16], "O92": [0.7, -0.78, 11.88], "O94": [8.46, 2.47, 9.31], "O96": [8.13, 10.42, 6.73], "O97": [9.13, 2.89, 0.71], "O103": [2.53, 4.22, 9.15], "O104": [2.02, 11.92, 4.48], "Mn105": [10.89, 1.06, 12.15]}}]}